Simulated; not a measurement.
{"formula": "PdScF6", "space_group": "P-1", "property": "magnetic ordering temperature, exchange couplings and magnons", "method": {"name": "r²SCAN fit to collinear orders' energies, with a classical Monte Carlo", "program": "The DFT code and UppASD 6.0.2", "known_error": "On insulators in our tests, it came within a quarter of the measured ordering temperature for 8 of 17, and was mostly too high."}, "notes": ["These values belong to the calculated collinear order, which may well not be the real one, and another order would have others.", "The couplings are from the energies of collinear orders, with the relaxed crystal held. 38 runs were made, in cells of up to 32 atoms. The k-meshes have 24 to 60 points.", "The model leaves out anisotropy, which can hold a collinear order against a small gain.", "The Curie–Weiss temperature is much rougher than an ordering temperature, and can have the wrong sign where couplings compete.", "A coupling's neighbours are the number of such pairs that an atom of its first site has, on average.", "With the same couplings, quantum spins S would have mean-field and Curie–Weiss temperatures (S + 1)/S times as large as these classical ones.", "The remaining notes are on the crystal's structure and ground state.", "r²SCAN can choose the wrong magnetic order, or give one to a crystal that really has none."], "caution": "Some of these results are doubtful; see the notes after them.", "structure": {"cell": {"a": 5.105, "b": 5.103, "c": 5.514, "alpha": 62.95, "beta": 89.72, "gamma": 61.48}, "sites": [["Pd", "1a", 0, 0, 0], ["Sc", "1f", 0.5, 0, 0.5], ["F", "2i", 0.1141, 0.1318, 0.2458], ["F", "2i", 0.2401, 0.1431, 0.7519], ["F", "2i", 0.3994, 0.4807, 0.2605]], "relaxed_in": "r²SCAN", "starting_structure": "a calculated one from the Alexandria database"}, "values": {"neel_temperature_K": null, "mean_field_temperature_K": null, "curie_weiss_temperature_K": -14, "model_keeps_the_order": false, "magnon_bandwidth_meV": null, "mean_spins_with_what_they_induce_μB": {"Pd": 1.0}, "chief_couplings": [{"pair": "Pd–Pd", "distance_Å": 5.1, "neighbours": 2, "spins": "opposed", "J_meV": -0.09}, {"pair": "Pd–Pd", "distance_Å": 5.1, "neighbours": 2, "spins": "opposed", "J_meV": -0.06}, {"pair": "Pd–Pd", "distance_Å": 5.22, "neighbours": 2, "spins": "parallel", "J_meV": -0.07}, {"pair": "Pd–Pd", "distance_Å": 5.51, "neighbours": 2, "spins": "parallel", "J_meV": -0.01}, {"pair": "Pd–Pd", "distance_Å": 5.56, "neighbours": 2, "spins": "opposed", "J_meV": -0.03}, {"pair": "Pd–Pd", "distance_Å": 5.68, "neighbours": 2, "spins": "parallel", "J_meV": -0.01}, {"pair": "Pd–Pd", "distance_Å": 7.5, "neighbours": 2, "spins": "opposed", "J_meV": 0.05}, {"pair": "Pd–Pd", "distance_Å": 7.53, "neighbours": 2, "spins": "opposed", "J_meV": 0.06}, {"pair": "Pd–Pd", "distance_Å": 7.75, "neighbours": 2, "spins": "opposed", "J_meV": -1.64}]}, "ground_state": {"method": "r²SCAN", "program": "dft", "energy_above_hull_meV_per_atom": 61, "magnetic_order": "antiferromagnetic"}, "notes_on_the_results": {"notes": ["They are fitted to E = −Σ J e·e over pairs of unit vectors, so a positive J favours parallel spins. There are 16 couplings, out to 9.1 Å, which take in those of longer bonds. Of the couplings, 7 are too small to tell from none, and taken as none. The fit misses the energies by 0.00 meV per spin, where those energies span 3.5 meV per spin. One of the orders lies 0.09 meV per spin below the calculated order.", "All of one atom's couplings add up to: Pd +3.23 meV. In such a sum each counts as positive where it favours this order. In the model, parallel spins lie 3.4 meV per spin above this order, with the structure held.", "Cooled in UppASD, the model ends in a spiral or canted state, 0.22 meV per spin below this order. That gain is 11.9% of the cooled state's energy. In that state the Pd–Pd pairs at 7.50 Å that are opposed in this order have a mean cosine of +0.98, and the Pd–Pd pairs at 7.53 Å that are opposed in this order have a mean cosine of +0.90.", "In a classical Monte Carlo (UppASD) the cooled state orders at 6.0 K, against 14 K in mean field. Since that state isn't the collinear order that was calculated, neither of its temperatures is given as a value.", "The remaining notes are on the crystal's structure and ground state.", "Without a U, the gap in r²SCAN of a compound with moments on an open d shell can be several times too narrow."]}, "run_times": {"this_property": ["r²SCAN single point, 38 runs (spin-polarised): from 6 s (16 atoms, 48 k-points) to 19 s (32 atoms, 24 k-points) on 16 vCPUs (AMD EPYC), summing to 7.3 min.", "UppASD, classical Heisenberg Monte Carlo temperature scan with the model's ground state (2 spins and 18 couplings per cell, supercells of some thousands of spins): 2.0 min on 16 vCPUs (AMD EPYC).", "Together these used 2.5 vCPU-hours."]}}